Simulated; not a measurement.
{"formula": "V4Cr2Al3C3", "space_group": "C2/c", "property": "altermagnetism and spin splitting", "method": {"name": "r²SCAN", "program": "dft", "known_error": "Its classing of a given order agreed with a second analysis for all 137 antiferromagnets in our tests, so it is as sure as the calculated order and structure."}, "notes": ["The remaining notes are on the crystal's structure and ground state.", "r²SCAN puts the magnetic metals Cr, Fe and Co too low in energy beside many of their compounds, so one that has been made can seem unstable, most of all where that element is among its competing phases.", "r²SCAN can give a metal moments that are too large, or that the real one lacks, and can choose the wrong order."], "structure": {"cell": {"a": 8.657, "b": 4.993, "c": 13.28, "beta": 102.57}, "sites": [["V", "8f", 0.1119, 0.0851, 0.0856], ["V", "8f", 0.2219, 0.0829, 0.4143], ["Cr", "8f", 0.0539, 0.4171, 0.9147], ["Al", "4e", 0, 0.9085, 0.25], ["Al", "8f", 0.1619, 0.4221, 0.25], ["C", "4c", 0.25, 0.25, 0], ["C", "8f", 0.0836, 0.2493, 0.5001]], "relaxed_in": "r²SCAN", "starting_structure": "a calculated one from the Open Quantum Materials Database"}, "values": {"is_altermagnet": false, "largest_spin_moment_within_a_sphere_μB": 1.46, "best_other_order_less_best_altermagnet_meV_per_magnetic_atom": -120}, "ground_state": {"method": "r²SCAN", "program": "dft", "energy_above_hull_meV_per_atom": 58, "magnetic_order": "antiferromagnetic"}, "notes_on_the_results": {"notes": ["In the calculated order, spins are opposed in all of the Cr–Cr pairs at 2.76 Å. The real crystal's pattern can be another.", "It isn't an altermagnet, since a translation takes one spin's atoms to the other's, which makes the two spins' bands the same at every k-point. Of the orders that were searched, the best altermagnet lies 120 meV per Cr higher. That compares the best order of each sort on the structure and k-points of the search's rougher runs, and so leaves out what each gains by relaxing."]}}